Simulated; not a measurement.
{"formula": "Sc2ZnIn", "space_group": "P4/mmm", "property": "relaxed structure and formation energy", "method": {"name": "r²SCAN", "program": "dft", "known_error": "On alloys and other crystals with few anions or none in our tests, it missed measured formation enthalpies by 0.05 eV per atom and volumes by 1.5% on average. Its competing phases and elements may have used one too. Put on one zero, their energies agreed within 0.13 meV per atom in nine of ten, but about one magnetic run in fifty ended in another state."}, "notes": ["A learned potential took the relaxation's first steps, and DFT finished it. No distortion of lower symmetry was looked for, except any that an order of spins or orbitals brings, so the crystal may be unstable against one.", "The hull is built from a list of measured and predicted phases of these elements, in the same method. Most of those were relaxed by a learned potential and then loosely by DFT, which in a few left the potential's cell as it was.", "In our tests the cohesive energies of 22 transition metals missed by 0.4 eV per atom on average, and a compound carries its elements' errors in proportion.", "The states at the Fermi level are averaged over about 0.1 eV.", "The formation energy is relative to hcp Sc (ferromagnetic in r²SCAN, unlike the real metal; the moments lower that metal by about 40 meV per Sc atom), hcp Zn and tetragonal In."], "caution": "Some of these results are doubtful; see the notes after them.", "values": {"formation_energy_eV_per_atom": -0.478, "energy_above_hull_meV_per_atom": 4, "cohesive_energy_eV_per_atom": 3.46, "band_gap_eV": 0.0, "states_at_fermi_level_per_eV_per_atom": 0.72, "unenhanced_sommerfeld_coefficient_mJ_per_K2_per_mol_of_atoms": 1.69, "density_g_per_cm3": 5.52, "volume_Å3_per_atom": 20.33, "magnetic_order": "none", "dimensions_of_bonding": 3, "is_polar": false, "nearest_neighbours_Å": {"Sc–Zn": 2.89, "Sc–In": 3.07}, "neighbours": {"Sc": "4 Zn at 2.89 Å, 4 In at 3.07 Å and 5 Sc (1 at 3.19 and 4 at 3.41 Å)", "Zn": "8 Sc at 2.89 Å, 4 Zn at 3.41 Å and 2 In at 3.49 Å", "In": "8 Sc at 3.07 Å, 4 In at 3.41 Å and 2 Zn at 3.49 Å"}, "lowest_mixture_of_other_formulas": [{"formula": "Sc3Zn2In", "space_group": "P4/mmm", "share_of_atoms": 0.75, "formation_energy_eV_per_atom": -0.457, "structure_is_from": "Alexandria"}, {"formula": "ScIn", "space_group": "P4/mmm", "share_of_atoms": 0.25, "formation_energy_eV_per_atom": -0.556, "structure_is_from": "the Materials Project"}], "energy_above_that_mixture_meV_per_atom": 4}, "structure": {"cell": {"a": 3.413, "c": 6.981}, "sites": [["Sc", "2g", 0, 0, 0.2285], ["Zn", "1c", 0.5, 0.5, 0], ["In", "1d", 0.5, 0.5, 0.5]], "relaxed_in": "r²SCAN", "before_relaxation": {"source": "a calculated one from the Alexandria database", "space_group": "P4/mmm", "cell": {"a": 3.432, "c": 6.999}, "sites": [["Sc", "2g", 0, 0, 0.2283], ["Zn", "1c", 0.5, 0.5, 0], ["In", "1d", 0.5, 0.5, 0.5]]}}, "notes_on_the_results": {"notes": ["Learned potentials relaxed some other structures of this formula and put them higher, and DFT didn't calculate them, so one may still be lower. The nearest is in space group Fm-3m, and is estimated to lie about 10 meV per atom higher.", "The relaxed crystal is itself among the listed phases, one from Alexandria.", "No lower state came from starting with parallel or opposed spins. The first, coarse run had moments, which died in the relaxation."]}, "run_times": {"relaxation_and_ground_state": ["The learned potential PET-MAD, first guess at the structure, which DFT may not use (4 atoms): 9 s on 4 vCPUs (Intel Xeon).", "r²SCAN single point, 11 runs: from 6 s (4 atoms, 384 k-points, light settings) to 12 s (8 atoms, 200 k-points, spin-polarised, light settings) on 4 vCPUs (AMD EPYC), summing to 1.7 min.", "r²SCAN relaxation, 2 runs (4 atoms, 486 k-points, spin-polarised, 5 steps): 25 s each on 4 vCPUs (AMD EPYC).", "r²SCAN relaxation (4 atoms, 2,700 k-points, 5 steps): 12 s on 16 vCPUs (AMD EPYC).", "r²SCAN single point with band energies (4 atoms, 512 k-points, bands at 256 k-points): 11 s on 4 vCPUs (AMD EPYC).", "Together these used 15 vCPU-minutes."]}}